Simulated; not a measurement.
{"formula": "SrCaGa4O8", "space_group": "Imm2", "property": "Seebeck coefficient against doping and temperature", "of": {"carriers": "holes"}, "method": {"name": "Boltzmann equation at a constant relaxation time, on r²SCAN's bands with spin–orbit coupling", "program": "The DFT code and BoltzTraP2 26.3.1", "known_error": "In our only tests with gaps over 1 eV in r²SCAN, on three oxides and TiCoSb, whose gaps reach 2.2 eV, it fell short of all 14 measured coefficients, typically by a third."}, "notes": ["BoltzTraP2 interpolated the bands from 115 k-points that symmetry leaves distinct, and misses further points near the edges by about 1 meV.", "Each mass is that of one parabolic band with as many holes and the same conductivity or Seebeck coefficient.", "The values without an axis are for grains of all orientations side by side.", "While one sign of carrier conducts, the coefficient depends on how the relaxation time changes with energy, and not on its length. The second set of values has scattering in proportion to the density of states, which in doped crystals missed measurements by more, nearly always falling short, and sometimes had the wrong sign.", "Doping only moves the Fermi level in the static crystal's bands, which is crude at 10²¹ per cm³. Phonon drag and polarons are left out, and whether the crystal can be so doped or so heated isn't calculated.", "The remaining notes are on the crystal's structure and ground state.", "The gap in r²SCAN is typically 20 to 30% too narrow, by our tests."], "caution": "Some of these results are doubtful; see the notes after them.", "values": {"net_doping_per_cm3": [1e+18, 1e+19, 1e+20, 1e+21], "seebeck_coefficient_microvolt_per_K": {"300 K": [711, 512, 316, 132], "600 K": [798, 600, 402, 208], "900 K": [852, 654, 456, 260]}, "seebeck_coefficient_with_scattering_by_density_of_states_microvolt_per_K": {"300 K": [649, 451, 254, 66], "600 K": [748, 550, 352, 158], "900 K": [810, 612, 414, 220]}, "seebeck_coefficient_by_axis_microvolt_per_K": {"a": {"300 K": [690, 491, 294, 106], "600 K": [775, 576, 378, 183], "900 K": [826, 628, 430, 234]}, "b": {"300 K": [742, 544, 347, 163], "600 K": [845, 647, 450, 258], "900 K": [907, 709, 511, 316]}, "c": {"300 K": [774, 576, 378, 182], "600 K": [827, 629, 430, 232], "900 K": [867, 669, 471, 273]}}, "conductivity_over_relaxation_time_1e18_per_ohm_m_s": {"300 K": [0.0059, 0.059, 0.57, 4.4], "600 K": [0.0026, 0.026, 0.26, 2.3], "900 K": [0.0017, 0.017, 0.17, 1.5]}, "conductivity_over_relaxation_time_by_axis_1e18_per_ohm_m_s": {"a": {"300 K": [0.013, 0.13, 1.2, 8.4], "600 K": [0.0047, 0.047, 0.46, 3.9], "900 K": [0.0027, 0.027, 0.26, 2.4]}, "b": {"300 K": [0.0016, 0.016, 0.16, 1.4], "600 K": [0.00098, 0.0098, 0.097, 0.91], "900 K": [0.00079, 0.0079, 0.079, 0.76]}, "c": {"300 K": [0.0034, 0.034, 0.34, 3.4], "600 K": [0.0022, 0.022, 0.22, 2.1], "900 K": [0.0015, 0.015, 0.15, 1.5]}}, "fermi_level_below_the_valence_band_top_eV": {"300 K": [-0.16, -0.1, -0.04, 0.03], "600 K": [-0.39, -0.28, -0.16, -0.03], "900 K": [-0.65, -0.47, -0.29, -0.1]}, "conductivity_mass_in_electron_masses": {"300 K": [4.8, 4.8, 4.9, 6.4], "600 K": [11, 11, 11, 12], "900 K": [17, 17, 17, 18]}, "seebeck_mass_in_electron_masses": {"300 K": [5.4, 5.4, 5.4, 5.1], "600 K": [5.3, 5.3, 5.3, 5.1], "900 K": [5.3, 5.4, 5.4, 5.3]}, "highest_power_factor_over_relaxation_time_1e10_W_per_m_K2_s": {"300 K": 8.6, "600 K": 9.8, "900 K": 10}, "doping_at_that_power_factor_per_cm3": {"300 K": 5e+20, "600 K": 1e+21, "900 K": 1e+21}, "seebeck_coefficient_at_that_power_factor_microvolt_per_K": {"300 K": 184, "600 K": 208, "900 K": 260}, "gap_of_these_bands_eV": 3.67}, "structure": {"cell": {"a": 8.07, "b": 9.107, "c": 5.145}, "sites": [["Sr", "2a", 0, 0, 0], ["Ca", "2b", 0, 0.5, 0.4374], ["Ga", "8e", 0.2124, 0.333, 0.9683], ["O", "4c", 0.1871, 0, 0.5943], ["O", "4d", 0, 0.3252, 0.0955], ["O", "8e", 0.2104, 0.3398, 0.6103]], "relaxed_in": "r²SCAN", "starting_structure": "a calculated one, made by putting other elements into a structure from the Materials Project or the Crystallography Open Database and relaxing it with the learned potential PET-OMat"}, "ground_state": {"method": "r²SCAN", "program": "dft", "energy_above_hull_meV_per_atom": 12, "magnetic_order": "none"}, "notes_on_the_results": {"notes": ["The bands have a gap of 3.67 eV, against a gap of 3.67 eV without spin–orbit coupling.", "Within 0.3 eV of their top, the valence bands have maxima at Γ (one valley), at the zone-boundary point k = (0.5, 0.5, 0) (one valley, in one spin–orbit branch, 0.05 eV lower), at Γ (one valley, 0.13 eV lower), at the zone-boundary point k = (0, 0.5, 0.5) (2 valleys, 0.14 eV lower) and further off at other points. Here k is in the reciprocal axes of the conventional cell. Valleys with a barrier of under 15 meV between them count as one. Where the coupling parts the spins, a valley that is named for a point may lie beside it.", "The highest power factor is sought among the dopings of 10¹⁷ to 10²¹ per cm³ that give the coefficient the carriers' own sign, and leave the Fermi level within 0.5 eV of the gap. At 600 and 900 K it is still rising at one of those limits."]}, "run_times": {"this_property": ["r²SCAN+SOC single point with band energies, 3 runs (14 atoms, 45 k-points): from 17 s (bands at 51 k-points) to 49 s (bands at 69 k-points) on 16 vCPUs, summing to 95 s.", "BoltzTraP2, band interpolation and Boltzmann transport (14 atoms, 24 bands, 115 irreducible k-points): 9 s on 4 vCPUs (Intel Xeon).", "BoltzTraP2, band interpolation and search for valleys (14 atoms, 24 bands, 115 irreducible k-points): 3 s on 4 vCPUs (Intel Xeon).", "Together these used 26 vCPU-minutes."]}}